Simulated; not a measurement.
{"film": "amorphous In–Ga–Zn oxide (In:Ga:Zn = 3:1:1)", "defect": "one added H", "method": "Plane-wave PAW DFT in VASP 6.6.1, with the potentials In_d, Ga_d_GW, Zn, O and H, at 450 eV, in a periodic amorphous cell of about 72 metal atoms, made self-consistent at the one k-point (¼, ¼, ¼). Each run begins with a rough one in PBEsol, which in a charged cell gives a BRMIX warning, as it starts from neutral atoms. Every run is a single point at a structure that r²SCAN relaxed in our DFT code, in a cell that a learned potential had quenched. A defect's structure is a minimum from a search about one site. It needn't be the lowest there, nor its charge the stable one. The cell has one defect for about 100 O, and a uniform background cancels any charge. Its O are matched to the perfect film's by the least movement, which also names any vacant site, and a distance from the defect is from the nearest of that site and its H. The O K edge is the absorption of X-rays by one O's 1s electron, in the dipole approximation, as the mean of three polarisations. The cell is made self-consistent, without spin, with a whole 1s electron or half of one taken from that O and from the cell, in the meta-GGA r²SCAN or LAK. With that density held, the empty levels are found at four special k-points. A line's energy is its level, plus the cost in total energy of the whole hole in the same functional, plus one constant for each method, which puts crystalline ZnO's highest peak at 537.6 eV, the median of seven published spectra, which span 1.1 eV. Lines are Gaussians, 1 eV wide at half height, and there are no vibrations or excitations of a second electron. Everything is for 528 to 548 eV. The edge is where the cross-section first reaches 0.25 Mb, the mean energy is weighted by it, and a peak is a maximum that stands out by 3% of the highest. An initial-state shift is the depth of r²SCAN's 1s level with no hole, less the mean in the perfect cell. For that, the levels of the half of the atoms that lie furthest from the defect are aligned with the perfect cell's. The O is the hydroxyl's, or at a vacancy the one within 4 Å whose level the vacancy changes most, up or down. It's compared with the O at the same site of the perfect film. A film's spectrum would be the mean over all its O. The initial-state shifts aren't corrected for the charged defect's periodic images or background. In, Ga and Zn count as bonded to O within 2.65, 2.35 and 2.5 Å, and to H within 2.45, 2.2 and 2.25, and H to O within 1.3.", "film's_making": "The film is modelled by 8 cubic, periodic and stoichiometric cells of 168 atoms, with no surface and no hydrogen of their own. A learned potential cooled each from a melt, at 10 K/ps from 1,900 to 700 K, at no pressure. r²SCAN relaxed the cells to zero pressure, though a cube keeps a shear stress of about 1 GPa, and aged them: it put a vacancy (neutral, and +2) or a proton at each O, or a hydride beside each metal atom, relaxed, undid that and relaxed again, and kept any form that was over 0.04 eV lower with no O–O or metal–metal bond. A wider search can still find lower ones. A sputtered or ALD film isn't made so, and its structure may differ.", "known_errors": "At three sites in r²SCAN with a whole hole, a 3×3×3 mesh in place of the four k-points changed the cross-section by 1% on average, and moved the edge and peaks by at most 0.1 eV, though a faint peak can come or go. No larger cell was tried, and no second code has repeated a spectrum.", "lab_check": "Six measured peaks of crystalline β-Ga₂O₃, In₂O₃ and Mg(OH)₂ were compared with our nearest ones. On the scale that we had fixed beforehand, from the highest peaks of ZnO and MgO, r²SCAN's with a whole hole were 1.0 eV off on average, or 30% of the peaks' spacing, which misses our bar of 15%. That matched different peaks of MgO, so after seeing the spectra we set the scale here on ZnO alone. On it the miss is 0.5 eV (15%) with a whole hole in either functional, which is no fresh test. Half a hole does as well on the oxides, but gives no separate first peak in the hydroxide. The heights weren't checked, and we found no measured spectrum of a film like these or of a defect.", "series": "O K edges: added H atoms in amorphous In–Ga–Zn oxide (In:Ga:Zn = 3:1:1)", "cell": {"name": "cell 2, site 159", "atoms_with_no_defect": "In42 Ga14 Zn14 O98", "side_Å": 12.91, "film's_density_g/cm³": 6.27}, "charge": "+1", "hydrogen_is": "a hydroxyl", "atoms_within_4_Å_of_the_defect_or_described_below,_by_their_numbers_in_this_cell,_xyz_in_Å": "H 168: 0.00 0.00 0.00; O 141: 0.72 0.62 -0.19; O 90: -1.09 -0.73 1.59; In 38: 1.31 0.75 1.96; O 159: -1.85 1.65 -0.79; Zn 65: -0.10 2.51 -0.68; In 30: -2.16 1.15 1.27; In 22: 2.64 -0.27 -0.87; Zn 62: -2.18 -0.13 -1.82; O 153: -0.36 2.07 1.92; O 103: 2.75 -0.63 1.20; O 140: -0.12 -2.93 -0.92; In 11: -1.58 -2.62 0.64; O 85: -0.81 -0.47 -3.14; In 34: 0.71 -1.87 -2.62; O 163: -2.75 -1.78 -1.00; O 75: 1.92 0.18 -2.85; O 87: 0.78 2.77 -2.40; O 78: 3.35 1.72 -0.67; O 89: 2.47 -2.46 -1.62; In 14: -0.70 -1.50 3.61; O 88: 0.44 0.41 3.95", "about_this_form": ["The film doesn't go back once this defect is undone, so its changes include a lasting rearrangement."], "O": "atom 141", "is": "a hydroxyl's O", "neighbours_(and_how_many_O_each_metal_has)": "Zn at 2.12 Å (4 O), In at 2.22 Å (6 O), In at 2.23 Å (5 O); H at 0.975 Å", "from_the_defect_Å": 0.97, "in_the_perfect_film": "Zn at 1.99 Å (4 O), In at 2.07 Å (5 O), In at 2.09 Å (5 O)", "moved_from_there_Å": 0.18, "initial-state_shift_in_r²SCAN_eV": 0.96, "of_which_the_change_from_the_perfect_film_eV": 1.5, "absorption_in_the_perfect_film": {"cross-section_in_Mb_at_every_0.5_eV_from_528_eV": {"r²SCAN, whole hole": "0.00 0.00 0.00 0.01 0.06 0.14 0.28 0.47 0.65 0.73 0.78 0.81 0.64 0.44 0.35 0.38 0.47 0.62 0.72 0.73 0.72 0.73 0.76 0.72 0.66 0.60 0.55 0.48 0.44 0.46 0.55 0.60 0.56 0.45 0.35 0.30 0.28 0.27 0.28 0.29 0.31", "r²SCAN, half a hole": "0.00 0.00 0.01 0.04 0.10 0.21 0.36 0.56 0.71 0.74 0.84 0.93 0.77 0.51 0.42 0.43 0.53 0.66 0.72 0.75 0.75 0.85 0.93 0.90 0.84 0.78 0.68 0.59 0.55 0.61 0.69 0.73 0.66 0.52 0.43 0.37 0.34 0.34 0.34 0.35 0.34", "LAK, whole hole": "0.00 0.00 0.00 0.02 0.07 0.16 0.30 0.48 0.67 0.75 0.80 0.76 0.56 0.39 0.33 0.37 0.45 0.59 0.70 0.72 0.70 0.70 0.73 0.69 0.63 0.58 0.54 0.49 0.45 0.46 0.55 0.60 0.56 0.44 0.34 0.30 0.27 0.26 0.27 0.29 0.31"}, "peaks_in_eV_(and_Mb)": {"r²SCAN, whole hole": "533.3 (0.82), 539.0 (0.76), 543.5 (0.60)", "r²SCAN, half a hole": "533.5 (0.93), 539.0 (0.93), 543.4 (0.73)", "LAK, whole hole": "533.1 (0.81), 537.4 (0.72), 539.0 (0.73), 543.5 (0.60)"}, "edge_eV": {"r²SCAN, whole hole": 530.9, "r²SCAN, half a hole": 530.66, "LAK, whole hole": 530.85}, "mean_energy_eV": {"r²SCAN, whole hole": 538.51, "r²SCAN, half a hole": 538.64, "LAK, whole hole": 538.5}}, "absorption_with_the_defect": {"cross-section_in_Mb_at_every_0.5_eV_from_528_eV": {"r²SCAN, whole hole": "0.00 0.00 0.00 0.00 0.00 0.00 0.00 0.00 0.02 0.07 0.17 0.38 0.70 0.99 1.12 1.25 1.11 0.80 0.61 0.53 0.53 0.62 0.75 0.82 0.78 0.78 0.88 0.89 0.75 0.63 0.57 0.51 0.49 0.47 0.44 0.45 0.45 0.42 0.37 0.36 0.36", "r²SCAN, half a hole": "0.00 0.00 0.00 0.00 0.00 0.00 0.00 0.01 0.04 0.09 0.19 0.35 0.60 0.75 0.88 1.03 0.97 0.78 0.63 0.57 0.56 0.65 0.81 0.86 0.83 0.94 1.11 1.14 1.04 0.94 0.81 0.70 0.64 0.57 0.55 0.57 0.56 0.51 0.48 0.47 0.42", "LAK, whole hole": "0.00 0.00 0.00 0.00 0.00 0.00 0.00 0.00 0.03 0.08 0.17 0.35 0.68 1.03 1.18 1.28 1.14 0.80 0.59 0.50 0.49 0.55 0.67 0.77 0.78 0.73 0.80 0.85 0.77 0.63 0.57 0.53 0.49 0.49 0.46 0.44 0.45 0.43 0.38 0.35 0.35"}, "peaks_in_eV_(and_Mb)": {"r²SCAN, whole hole": "535.5 (1.26), 539.5 (0.82), 541.3 (0.91)", "r²SCAN, half a hole": "535.6 (1.04), 539.3 (0.87), 541.3 (1.15)", "LAK, whole hole": "535.5 (1.29), 539.8 (0.79), 541.4 (0.85)"}, "edge_eV": {"r²SCAN, whole hole": 533.23, "r²SCAN, half a hole": 533.23, "LAK, whole hole": 533.26}, "mean_energy_eV": {"r²SCAN, whole hole": 539.57, "r²SCAN, half a hole": 540.2, "LAK, whole hole": 539.56}}, "change_from_the_perfect_film_eV": {"edge": {"r²SCAN, whole hole": 2.33, "r²SCAN, half a hole": 2.57, "LAK, whole hole": 2.41}, "mean energy": {"r²SCAN, whole hole": 1.06, "r²SCAN, half a hole": 1.56, "LAK, whole hole": 1.06}}, "run_times": ["r²SCAN ground state, with core levels and field gradients, in VASP, 2 runs (168 to 169 atoms): 621 to 664 s each on 16 vCPUs (AMD EPYC).", "r²SCAN single point with a core hole, and its absorption at that density, in VASP, 2 runs (168 to 169 atoms): 2,170 to 2,180 s each on 16 vCPUs (Intel Xeon).", "r²SCAN single point with half a core hole, and its absorption at that density, in VASP, 2 runs (168 to 169 atoms): 1,935 to 2,263 s each on 16 vCPUs (Intel Xeon).", "LAK single point with a core hole, and its absorption at that density, in VASP, 2 runs (168 to 169 atoms): 2,378 to 3,321 s each on 16 vCPUs (AMD EPYC, Intel Xeon).", "LAK ground state, with core levels and field gradients, in VASP, 2 runs (168 to 169 atoms): 842 to 1,365 s each on 16 vCPUs (AMD EPYC)."]}